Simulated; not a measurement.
{"guest": "Rh", "face": "NiSi₂(111)", "about": "Rh in place of Ni, from the face inwards. That bears on whether it gathers at the face of a growing film of NiSi2, or is buried in it. The face was cut from the crystal with a = 5.44 Å, with Si outermost.", "method": "Plane-wave PAW DFT in VASP 6.6.1, with its usual datasets at 450 eV. rev-vdW-DF2 made the structures, from the proposals of the learned potential PET-MAD. RPBE, BEEF-vdW and r²SCAN+rVV10 are single points on those, with all lengths scaled to each one's own lattice. The face is an ideal one, in a small cell with no other defect, and energies are electronic unless they say otherwise. The slab is Ni16Si32, 10.9 Å thick with its lowest 16 atoms held, in a cell of 0.51 nm² by 24.5 Å. Its k-mesh is 3×3 for structures and 5×5 for energies, which are extrapolated from a Gaussian smearing of 0.2 eV, and have a dipole correction. The slab's runs have no spin, and each state was tested for a magnet from one start in rev-vdW-DF2. Against rev-vdW-DF2's, lengths are +0.8% in RPBE, +0.3% in BEEF-vdW, -1.0% in r²SCAN+rVV10. The guest is counted from solid Rh, and the atom that it replaces from ferromagnetic solid Ni, which needn't be in equilibrium with this compound.", "search": "One Ni atom was replaced in each of 2 of its planes. At each site, PET-MAD relaxed 32 starts up to 1.5 Å off the site, and DFT the lowest one or two that stayed within 2.4 Å of it and left the other atoms on theirs. Any structure in which whole planes of the film had slid was set aside, even if lower, since these values are for the unfaulted film. The guest may be lower between the atoms, on top of the face, or where a neighbour has filled the site, none of which is sought here, and nor is any barrier.", "known_errors": ["Our check against measurements, mostly quoted ones, had only lone atoms in pure metals, with no halogen and only two on a lattice site. It added the interstitials' zero-point energies. For the deepest H's energy against the enthalpy of solution in the bulk, in 14 cases (H), rev-vdW-DF2 was off by a mean 0.11 eV (24% of their mean size), and by 21% in the changes between them, which met our mark. The first figure is 42% in RPBE, 52% in BEEF-vdW and 23% in r²SCAN+rVV10. For the face's state against the deepest, beside the enthalpy of segregation, in 15 cases (C, S, Si and H), rev-vdW-DF2 was off by a mean 0.29 eV (23% of their mean size), and by 56% in the changes between them, which missed our mark. The first figure is 25% in RPBE, 25% in BEEF-vdW and 30% in r²SCAN+rVV10. Those on a lattice site were off by 0.70 eV (50%) and 0.75 eV (79%), against measurements that we had marked beforehand as weak.", "In random samples, the differences between a case's states and tops moved by a mean 0.01 eV (1% of their mean size) and at most 0.10 eV, in 174 cases, with two more k-points each way in rev-vdW-DF2. Lone atoms' formation energies then moved by a mean 0.01 eV (1% of their mean size) and at most 0.14 eV, in 171 cases. The Bader charges' grid wasn't tested.", "Our DFT code, a second code with its own datasets, differed on the energies between states and tops by a mean 0.02 eV (1% of their mean size) and at most 0.14 eV, in 122 cases, and in r²SCAN+rVV10 by a mean 0.02 eV (1% of their mean size) and at most 0.15 eV, in 122 cases. It didn't repeat the formation energies.", "On lattice sites, a larger slab moved those differences in rev-vdW-DF2 by a mean 0.11 eV (13% of their mean size) and at most 0.53 eV, in 18 cases, and the formation energies by a mean 0.09 eV (5% of their mean size) and at most 0.59 eV, in 20 cases.", "Between the atoms, a larger slab moved those differences in rev-vdW-DF2 by a mean 0.08 eV (4% of their mean size) and at most 0.37 eV, in 9 cases, and the formation energies by a mean 0.05 eV (4% of their mean size) and at most 0.20 eV, in 9 cases.", "With three times the starts, on the same potential, 1 of 119 states and 1 of 15 tops were new or over 0.05 eV lower."], "sites": [{"site_under_the_outermost_atoms_Å": 0.7, "the_guest_lies": "in the site", "formation_energy_eV": {"rev-vdW-DF2": -0.46, "RPBE": -0.55, "BEEF-vdW": -0.46, "r²SCAN+rVV10": -0.49, "range": "0.09 eV, 18% of their mean size", "signs": "agree"}, "energy_over_that_at_3.8_Å_eV": {"rev-vdW-DF2": 0.11, "RPBE": 0.11, "BEEF-vdW": 0.11, "r²SCAN+rVV10": 0.12, "range": "0.01 eV, 9% of their mean size", "signs": "agree"}, "in_rev-vdW-DF2": {"move_off_the_site_Å": 0.08, "height_over_the_clean_face's_outermost_atoms_Å": -0.64, "nearest_neighbours_Å": {"Si": [2.39, 2.39, 2.39, 2.4, 2.42, 2.42, 2.42]}, "bader_charge_e": -1.45, "largest_move_of_a_film_atom_Å": 0.08, "it_and_its_neighbours_Å": "Rh 0.00 0.00 -0.64; Si 1.98 -1.14 0.05; Si 0.00 2.29 0.05; Si -1.98 -1.14 0.05; Si 0.00 0.00 -3.03; Si 1.97 1.14 -1.45; Si 0.00 -2.28 -1.45; Si -1.97 1.14 -1.45"}}, {"site_under_the_outermost_atoms_Å": 3.8, "the_guest_lies": "in the site", "formation_energy_eV": {"rev-vdW-DF2": -0.57, "RPBE": -0.65, "BEEF-vdW": -0.57, "r²SCAN+rVV10": -0.62, "range": "0.08 eV, 13% of their mean size", "signs": "agree"}, "in_rev-vdW-DF2": {"move_off_the_site_Å": 0.02, "height_over_the_clean_face's_outermost_atoms_Å": -3.79, "nearest_neighbours_Å": {"Si": [2.41, 2.41, 2.41, 2.42, 2.42, 2.42, 2.44, 2.46]}, "bader_charge_e": -1.53, "largest_move_of_a_film_atom_Å": 0.11, "it_and_its_neighbours_Å": "Rh 0.00 0.00 -3.79; Si 0.00 2.27 -2.96; Si -1.96 -1.13 -2.96; Si 1.96 -1.13 -2.96; Si -1.97 1.13 -4.62; Si 1.97 1.13 -4.62; Si 0.00 -2.27 -4.62; Si 0.00 0.00 -6.22; Si 0.00 0.00 -1.33"}}], "run_times": ["rev-vdW-DF2 single points on a crystal at several volumes in VASP, 3 runs (1 to 3 atoms): 356 to 471 s each on 16 vCPUs (AMD EPYC).", "RPBE single points on a crystal at several volumes in VASP, 3 runs (1 to 3 atoms): 28 to 51 s each on 16 vCPUs (AMD EPYC, Intel Xeon).", "BEEF-vdW single points on a crystal at several volumes in VASP, 3 runs (1 to 3 atoms): 242 to 430 s each on 16 vCPUs (AMD EPYC, Intel Xeon).", "r²SCAN+rVV10 single points on a crystal at several volumes in VASP, 3 runs (1 to 3 atoms): 82 to 172 s each on 16 vCPUs (AMD EPYC).", "a search with the learned potential PET-MAD, 3 runs (48 atoms): 31 to 65 s each on 16 vCPUs (AMD EPYC).", "rev-vdW-DF2 relaxation of a slab in VASP, with the learned potential PET-MAD choosing the steps, 4 runs (48 atoms): 285 to 347 s each on 16 vCPUs (AMD EPYC).", "rev-vdW-DF2 single point on a slab in VASP, with Bader's charges by critic2, 3 runs (48 atoms): 316 to 505 s each on 16 vCPUs (AMD EPYC, Intel Xeon).", "RPBE, BEEF-vdW and r²SCAN+rVV10 single points on a slab in VASP, 3 runs (48 atoms): 1,552 to 1,785 s each on 16 vCPUs (AMD EPYC, Intel Xeon).", "rev-vdW-DF2 test for spin in VASP, 3 runs (48 atoms): 563 to 690 s each on 16 vCPUs (AMD EPYC)."]}